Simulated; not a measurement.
{"formula": "PrOs4B4", "space_group": "P4_2/n", "property": "relaxed structure and formation energy", "method": {"name": "r²SCAN", "program": "our DFT code", "known_error": "On compounds of trivalent lanthanides with 4f in the core in our tests, it missed measured volumes by 1.5% and five formation enthalpies by 0.1 eV per atom on average. Its competing phases and elements may have used one too. Put on one zero, their energies agreed within 0.13 meV per atom in nine of ten, but about one magnetic run in fifty ended in another state."}, "notes": ["A learned potential took the relaxation's first steps, and DFT finished it. No distortion of lower symmetry was looked for, except any that an order of spins or orbitals brings, so the crystal may be unstable against one.", "The values with spin–orbit coupling rest on a further run, with no atom moved. All the others leave it out. In our tests on six compounds, our DFT code and VASP differed by 0.01 eV per atom on average in the coupling's effect on the formation energy. The coupling's change in the states at the Fermi level is from a coarse mesh of k-points, which in our tests left it up to 0.06 per eV per atom off.", "The hull is built from a list of measured and predicted phases of these elements, in the same method. Most of those were relaxed by a learned potential and then loosely by DFT, which in a few left the potential's cell as it was.", "The states at the Fermi level are averaged over about 0.1 eV.", "The formation energy is relative to double hcp Pr, hcp Os and α-rhombohedral B.", "Our list of phases has no other structure of this formula, so none was compared.", "Pr is calculated as trivalent, with its 4f electrons held in the core, so their moment and levels are left out. Its PAW file is pslibrary's, regenerated with an added f projector that was set by agreement with VASP.", "Holding 4f in the core leaves false steps in formation energy from one lanthanide to the next. The energy above the hull mostly cancels these steps. A frozen 4f shell overstates the lanthanides' contraction. In our r²SCAN tests against measured cells, insulators' volumes were typically 2% too large with Pr or Nd and 1 to 2% too small with Dy to Tm, against 0.5% too large with Y, La or Lu.", "Its values with spin–orbit coupling are our DFT code's without it, plus the changes that VASP finds in r²SCAN, since our DFT code can't add it with our PAW files that hold 4f electrons in the core."], "values": {"formation_energy_eV_per_atom": -0.422, "energy_above_hull_meV_per_atom": 0, "band_gap_eV": 0.0, "states_at_fermi_level_per_eV_per_atom": 0.7, "unenhanced_sommerfeld_coefficient_mJ_per_K2_per_mol_of_atoms": 1.64, "density_g_per_cm3": 13.58, "volume_Å3_per_atom": 12.84, "magnetic_order_without_4f_moments": "none", "formation_energy_with_spin_orbit_eV_per_atom": -0.412, "band_gap_with_spin_orbit_eV": 0.0, "states_at_fermi_level_with_spin_orbit_per_eV_per_atom": 0.67, "dimensions_of_bonding": 3, "is_polar": false, "nearest_neighbours_Å": {"B–B": 1.78, "Os–B": 2.13, "Pr–B": 2.93}, "neighbours": {"Pr": "12 B (4 at 2.93, 4 at 3.08 and 4 at 3.47 Å) and 8 Os (4 at 3.22 and 4 at 3.23 Å)", "Os": "4 B at 2.13 to 2.18 Å, 6 Os (1 at 2.74, 4 at 2.78 and 1 at 2.93 Å) and 2 Pr at 3.22 and 3.23 Å [1 more B at 2.81 Å]", "B": "1 B at 1.78 Å, 4 Os at 2.13 to 2.18 Å and 3 Pr (1 at 2.93, 1 at 3.08 and 1 at 3.47 Å)"}, "shortest_distances_of_other_pairs_Å": {"Pr–Pr": 3.99}, "lowest_mixture_of_other_formulas": [{"formula": "PrOs2B2", "space_group": "Fddd", "share_of_atoms": 0.556, "formation_energy_eV_per_atom": -0.487, "structure_is_from": "the Materials Project"}, {"formula": "OsB", "space_group": "P-6m2", "share_of_atoms": 0.444, "formation_energy_eV_per_atom": -0.264, "structure_is_from": "the Materials Project"}], "energy_above_that_mixture_meV_per_atom": -34}, "structure": {"origin_choice": 2, "cell": {"a": 7.613, "c": 3.986}, "sites": [["Pr", "2a", 0.25, 0.25, 0.25], ["Os", "8g", 0.1044, 0.6442, 0.1395], ["B", "8g", 0.0314, 0.9145, 0.1406]], "relaxed_in": "r²SCAN", "before_relaxation": {"source": "a calculated one from the Materials Project", "space_group": "P4_2/n", "origin_choice": 2, "cell": {"a": 7.63, "c": 4.009}, "sites": [["Pr", "2a", 0.25, 0.25, 0.25], ["Os", "8g", 0.1041, 0.6437, 0.1385], ["B", "8g", 0.033, 0.9153, 0.1392]]}}, "notes_on_the_results": {"notes": ["The relaxed crystal is itself among the listed phases, one from the Materials Project, and the Materials Project or the COD lists a sample in its space group.", "No lower state came from starting with parallel or opposed spins."]}, "run_times": {"relaxation_and_ground_state": ["The learned potential PET-OMat, first guess at the structure, which DFT may not use (18 atoms): 14 s on 4 vCPUs (Intel Xeon).", "Our DFT code, r²SCAN single point, 3 runs (18 atoms): from 15 s (160 k-points, light settings) to 22 s (192 k-points, light settings) on 4 vCPUs (AMD EPYC), summing to 54 s.", "Our DFT code, r²SCAN single point, 9 runs: from 7 s (18 atoms, 160 k-points, spin-polarised, light settings) to 22 s (36 atoms, 96 k-points, spin-polarised, light settings) on 16 vCPUs (AMD EPYC), summing to 2.2 min.", "Our DFT code, r²SCAN relaxation (18 atoms, 160 k-points, 5 steps): 10 s on 16 vCPUs (AMD EPYC).", "Our DFT code, r²SCAN single point with band energies (18 atoms, 192 k-points, bands at 152 k-points): 14 s on 16 vCPUs (AMD EPYC)."]}}